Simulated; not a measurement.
{"formula": "Au5Zn2In", "space_group": "Cmmm", "property": "orbital make-up of the electronic states", "method": {"name": "r²SCAN, with Löwdin's projections of the states", "program": "our DFT code", "known_error": "In our tests on 61 crystals, our DFT code and VASP agreed within 0.05 eV on a centre and 1 point on a share nine times in ten, but another choice of orbitals often changes a share by 10 to 60% of itself, and typically moves a centre by 0.1 eV, or by 0.3 for an early metal's d and 0.7 for a metal's p."}, "notes": ["Our DFT code projects the states on free atoms' orbitals, made orthogonal by Löwdin's method, and our own script averages over energy, so counts and shares are approximate.", "A shell's centre is the mean energy of the middle 80% of its filled states, over all its element's atoms, and its marks are the means around their 10% and 90% points. Its count includes its share of the bonds, so a formally empty shell has one too.", "In our tests against measurement (in arXiv:1505.05245 and arXiv:2007.11150), r²SCAN put the d states of Zn and Cd 1.6 to 3.2 eV too high.", "Energies are from the Fermi level, and states are counted down to −12 eV, or −17 for Zn 3d, In 5s and In 5p. A shell may have gaps between its marks, so its centre is a mean and needn't be a level. Weight in a distant band can pull a mark far out, and the centre too.", "Densities of states are of both spins, and are converged to about 5%, except beside narrow peaks and in dips. Those at the Fermi level are averaged over about 0.1 eV, so beside a steep edge they take in its tail.", "These states are calculated without spin–orbit coupling, which would split Au 5d and In 5p."], "caution": "Some of these results are doubtful; see the notes after them.", "structure": {"cell": {"a": 7.362, "b": 8.545, "c": 8.754}, "sites": [["Au", "4g", 0.3, 0, 0], ["Au", "4h", 0.303, 0, 0.5], ["Au", "4k", 0, 0, 0.2266], ["Au", "8m", 0.25, 0.25, 0.2349], ["Zn", "4i", 0, 0.2201, 0], ["Zn", "4l", 0, 0.5, 0.2462], ["In", "4j", 0, 0.207, 0.5]], "relaxed_in": "r²SCAN", "starting_structure": "a calculated one from the Alexandria database"}, "values": {"filled_shells": {"Au 5d": {"electrons_per_atom": 9.7, "centre_eV": -4.93, "lower_mark_eV": -6.8, "upper_mark_eV": -3.3}, "Zn 3d": {"electrons_per_atom": 10.0, "centre_eV": -7.87, "lower_mark_eV": -8.2, "upper_mark_eV": -6.7}, "In 5s": {"electrons_per_atom": 1.3, "centre_eV": -6.17, "lower_mark_eV": -9.5, "upper_mark_eV": -1.3}, "In 5p": {"electrons_per_atom": 2.6, "centre_eV": -4.17, "lower_mark_eV": -8.1, "upper_mark_eV": -0.6}}, "states_at_the_fermi_level_per_eV_per_atom": 0.22, "mean_states_per_eV_per_atom_in_ranges_from_the_fermi_level": {"−1.5 to 0 eV": 0.28, "−0.3 to 0 eV": 0.26, "0 to 0.3 eV": 0.22, "0 to 1.5 eV": 0.27}, "shares_at_the_fermi_level_percent": {"In 5p": 18, "Au 5d": 17, "In 5s": 5, "the rest": 60}, "states_at_the_fermi_level_per_eV_per_atom_of_its_element": {"Au 5d": 0.061, "Zn 3d": 0.004, "In 5s": 0.088, "In 5p": 0.32}}, "ground_state": {"method": "r²SCAN", "program": "our DFT code", "energy_above_hull_meV_per_atom": 34, "magnetic_order": "none"}, "notes_on_the_results": {"notes": ["Within 1.5 eV of the Fermi level the density of states, per eV and atom and averaged over about 0.1 eV, is highest (0.34) at +1.10 eV. Within 1.5 eV of the Fermi level it is lowest (0.21) at +0.25 eV.", "The rest of the states lies in shells that aren't named, such as most elements' outer s, or in no orbital, as between the atoms. At the Fermi level it is so large that the named shells are a poor description. Most metals' empty p shells aren't projected on, so their neighbours' counts and shares take in part of that weight."]}, "run_times": {"this_property": ["Our DFT code, r²SCAN single point with density of states (16 atoms, 196 k-points, 1,152-point k-mesh for the density of states): 80 s on 16 vCPUs (Intel Xeon)."]}}